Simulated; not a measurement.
{"formula": "FeAs2", "space_group": "Pnnm", "property": "electronic permittivity and Born charges", "method": {"name": "HSE06 perturbation theory, with the ions held, on the structure from r²SCAN", "program": "dft", "known_error": "In our tests of HSE06 on 19 crystals without moments, the electronic permittivity was typically 2% from the measured one, and at worst 35% too low."}, "notes": ["The indices and the reflectance, at normal incidence, hold well below the gap and above the vibrations, and the polarisability is by Clausius and Mossotti's relation. A single permittivity is a mean over directions, and the single index and the reflectance follow from the mean electronic permittivity. The principal indices are listed lowest first, and the birefringence is their spread.", "Tensors have x along a and y in the plane of a and b, and a Born tensor is that of the atom at its site's listed position, with a row for each direction of the field.", "The structure's stability wasn't tested in HSE06."], "caution": "Some of these results are doubtful; see the notes after them.", "structure": {"cell": {"a": 5.25, "b": 5.966, "c": 2.873}, "sites": [["Fe", "2a", 0, 0, 0], ["As", "4g", 0.1787, 0.363, 0]], "relaxed_in": "r²SCAN", "starting_structure": "a measured one from the Crystallography Open Database"}, "values": {"electronic_permittivity": 16.7, "refractive_index": 4.09, "principal_refractive_indices": [4.062, 4.062, 4.133], "birefringence": 0.071, "reflectance_below_the_gap": 0.368, "electronic_polarisability_Å3_per_formula_unit": 9.02, "electronic_permittivity_tensor": [[17.1, 0, 0], [0, 16.5, 0], [0, 0, 16.5]], "born_charges_e": [{"site": "Fe", "mean": -5.14, "tensor": [[-4.92, 0.57, 0], [0.5, -3.78, 0], [0, 0, -6.72]]}, {"site": "As", "mean": 2.57, "tensor": [[2.46, -0.07, 0], [-0.31, 1.89, 0], [0, 0, 3.36]]}]}, "ground_state": {"method": "r²SCAN", "program": "dft", "energy_above_hull_meV_per_atom": 0, "magnetic_order": "none"}, "notes_on_the_results": {"notes": ["Where the gap without exact exchange is narrow or closed, as it is here, HSE06's electronic permittivity can be far off.", "The remaining notes are on the crystal's structure and ground state.", "At its size, the gap in r²SCAN is typically 20 to 40% too narrow, by our tests, and can be under half the real one."]}, "run_times": {"this_property": ["HSE06 single point (6 atoms, 90 k-points): 16 s on 16 vCPUs (AMD EPYC).", "HSE06 DFPT permittivity and Born charges with their ground state (6 atoms, 90 k-points, 360-point k-mesh for the field's response in a reduced basis, 30-point k-mesh for the exact exchange in that response): 13 min on 16 vCPUs (Intel Xeon).", "Together these used 3.6 vCPU-hours."]}}